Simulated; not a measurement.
{"formula": "Li2ZnS2", "space_group": "P3m1", "property": "refractive index and optical absorption", "method": {"name": "r²SCAN by independent particles, moved to HSE06's gap, without excitons, local fields, phonons or spin–orbit coupling", "program": "dft", "known_error": "In our tests on 54 crystals with direct gaps over 1.2 eV, it missed the refractive index measured below the gap by 3% on average, while Abbe numbers were about a quarter too high, and absorption near the edge was often only half the measured."}, "notes": ["The onsets share the error of HSE06's gap. In our tests on 150 semiconductors to which it gave 1 to 4 eV, HSE06 missed the measured gap by 0.3 eV on average, and was up to about 1 eV too narrow in ionic ones.", "The remaining notes are on the crystal's structure and ground state.", "The gap in r²SCAN is typically 20 to 30% too narrow, by our tests."], "structure": {"cell": {"a": 3.881, "c": 6.333}, "sites": [["Li", "1a", 0, 0, 0], ["Li", "1b", "1/3", "2/3", 0.2938], ["Zn", "1c", "2/3", "1/3", 0.7289], ["S", "1a", 0, 0, 0.6033], ["S", "1c", "2/3", "1/3", 0.1011]], "relaxed_in": "r²SCAN", "starting_structure": "a calculated one, made by putting other elements into a structure from the Materials Project or the Crystallography Open Database and relaxing it with the learned potential PET-OMat"}, "values": {"refractive_index_at_long_wavelengths": 2.17, "electronic_permittivity": 4.71, "refractive_index_at_589_nm": 2.25, "refractive_index_at_589_nm_by_polarisation": {"across c": 2.25, "along c": 2.26}, "birefringence_at_long_wavelengths": 0.012, "birefringence_at_589_nm": 0.012, "abbe_number": 20, "onset_of_direct_absorption_at_1_per_μm_eV": 3.47, "onset_above_band_gap_eV": 0.13, "onset_of_direct_absorption_at_10_per_μm_eV": 4.5, "direct_absorption_at_589_nm_per_μm": 0, "efficiency_of_an_ideal_solar_cell_0.5_μm_thick_by_direct_absorption_percent": 1.5}, "ground_state": {"method": "r²SCAN", "program": "dft", "energy_above_hull_meV_per_atom": 42, "magnetic_order": "none"}, "notes_on_the_results": {"notes": ["Every transition is moved up by 0.58 eV, which makes the least direct gap 3.34 eV, as in HSE06. That is also its band gap.", "The transition across r²SCAN's least direct gap, at Γ, is allowed: its Kane energy 2|p|²/m is 2.05 eV, as a mean over polarisations (0.00 across c and 6.1 along c). Another strong transition lies only 0.13 eV higher, and isn't counted.", "Some polarisation reaches 1 per μm at 3.38 eV, and at 3.50 eV all of them do, a spread of 0.12 eV. By axis, it is first reached at 3.50 eV across c and 3.38 eV along c.", "Up to 10 eV, the mean ε₂, smoothed by 0.1 eV, has peaks of 9.4 at 6.5 eV and 11 at 8.1 eV."]}, "run_times": {"this_property": ["HSE06 single point (5 atoms, 144 k-points): 8 s on 16 vCPUs (Intel Xeon Platinum 8488C).", "r²SCAN single point with independent-particle optics (5 atoms, 243 k-points, 33 bands, k·p interpolation between the k-points): 17 s on 4 vCPUs (Intel Xeon).", "r²SCAN single point with independent-particle optics (5 atoms, 243 k-points, 1 k-point for the optics, 10 empty bands): 7 s on 4 vCPUs (Intel Xeon).", "Together these used 3.7 vCPU-minutes."]}}